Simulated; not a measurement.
{"formula": "Mn2NiZn9", "space_group": "P-1", "property": "plasma frequency and Fermi velocity", "method": {"name": "r²SCAN", "program": "The DFT code and BoltzTraP2 26.3.1", "known_error": "In our tests on 28 metals, its plasma frequencies missed the measured ones by 13% in the median and were mostly too high, most of all in the magnets Fe and FeSn, at 1.7 and 2.6 times the measured."}, "notes": ["BoltzTraP2 interpolated the bands from 8066 irreducible k-points. The sums over the Fermi surface are at 300 K, without spin–orbit coupling. The plasma frequency is Drude's, unscreened. All electrons are taken to have one mean free path λ, which isn't calculated. Correlations that make electrons heavier are left out.", "These are the figures of the magnetic order that is given, and can change much with that order.", "The remaining notes are on the crystal's structure and ground state.", "r²SCAN can give a metal moments that are too large, or that the real one lacks, and can choose the wrong order."], "caution": "The crystal's structure or ground state is in some doubt; see the notes after the results.", "values": {"plasma_frequency_eV": 4.19, "rms_fermi_velocity_1e5_m_per_s": 5.55, "resistivity_times_mean_free_path_1e-16_ohm_m2": 16.8, "lowest_plasma_frequency_eV": 3.85, "highest_plasma_frequency_eV": 4.54, "resistivity_times_mean_free_path_along_best_axis_1e-16_ohm_m2": 14.7, "resistivity_times_mean_free_path_along_worst_axis_1e-16_ohm_m2": 19.7}, "structure": {"cell": {"a": 4.534, "b": 6.129, "c": 6.585, "alpha": 68.48, "beta": 86.53, "gamma": 74.04}, "sites": [["Mn", "2i", 0.0881, 0.2428, 0.5849], ["Ni", "1a", 0, 0, 0], ["Zn", "1h", 0.5, 0.5, 0.5], ["Zn", "2i", 0.1514, 0.5151, 0.1665], ["Zn", "2i", 0.255, 0.7547, 0.7552], ["Zn", "2i", 0.3184, 0.0061, 0.3221], ["Zn", "2i", 0.4258, 0.2408, 0.9167]], "relaxed_in": "r²SCAN", "starting_structure": "a calculated one from the Alexandria database"}, "ground_state": {"method": "r²SCAN", "program": "dft", "energy_above_hull_meV_per_atom": 70, "magnetic_order": "antiferromagnetic", "kind_of_order_is_decided_in_this_method": false}, "notes_on_the_results": {"notes": ["The plasma frequency is 4.54 eV at 19° from the normal to the bc plane, 4.15 at 11° from b and 3.85 at 19° from the normal to the ab plane, with a root mean square of 4.19. On their own k-mesh, these sums have 0.30 states per eV and atom at the Fermi level.", "The resistivity times λ is 14.7 × 10⁻¹⁶ Ω m² at 24° from the normal to the bc plane, 16.6 at 12° from b and 19.7 at 20° from the normal to the ab plane, with a harmonic mean of 16.8.", "The remaining notes are on the crystal's structure and ground state.", "The magnetic order is undecided, since the lowest states are too close to rank with confidence."]}, "run_times": {"this_property": ["r²SCAN single point with band energies, 30 runs (24 atoms, 288 k-points, spin-polarised): from 2.0 min (bands at 504 k-points) to 5.7 min (bands at 320 k-points) on 16 vCPUs, summing to 94 min.", "BoltzTraP2, band interpolation and Boltzmann transport, 4 runs (24 atoms): from 5 s (18 bands, 122 irreducible k-points) to 48 s (20 bands, 2,702 irreducible k-points) on 4 vCPUs (AMD EPYC), summing to 66 s.", "BoltzTraP2, band interpolation and Boltzmann transport (24 atoms, 20 bands, 8,066 irreducible k-points): 3.2 min on 32 vCPUs (AMD EPYC).", "Together these used 27 vCPU-hours."]}}